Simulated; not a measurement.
{"formula": "CaAu2Ga", "space_group": "R-3m", "property": "Mössbauer parameters", "of": {"nucleus": "197Au"}, "method": {"name": "r²SCAN", "program": "dft", "known_error": "Those of linear gold(I) were 11 to 38% too small, and those of square-planar gold(III) up to 1.9 mm/s off, most of all where the measured one is near zero."}, "notes": ["Spin–orbit coupling is left out, which can move the gradients at and beside Au. In our tests it moved some heavy elements' by next to nothing, and Bi's in Bi₂Se₃ by over half.", "The line was fitted to shifts from −1.47 to +2.45 mm/s, so one outside that range may be further off."], "caution": "The crystal's structure or ground state is in some doubt; see the notes after the results.", "values": {"sites": {"Au": {"isomer_shift_mm_per_s": null, "quadrupole_splitting_mm_per_s": 2.2, "Vzz_1e21_V_per_m2": 20.7, "asymmetry": 0, "Vzz_axis": "along c"}}}, "structure": {"cell": {"a": 4.491, "c": 14.75}, "sites": [["Ca", "3a", 0, 0, 0], ["Au", "6c", 0, 0, 0.2115], ["Ga", "3b", 0, 0, 0.5]], "relaxed_in": "r²SCAN", "starting_structure": "a calculated one from the Alexandria database"}, "ground_state": {"method": "r²SCAN", "program": "dft", "energy_above_hull_meV_per_atom": 91, "magnetic_order": "none"}, "notes_on_the_results": {"notes": ["The parameters are for atoms at rest. Velocities are for the γ ray of 77.3 keV. The splitting has the sign of eQVzz, for the ground level's tabulated quadrupole moment Q of +547 mb (Stone, IAEA, INDC(NDS)-0833, 2021).", "At Au the isomer shift comes out as +4.24 mm/s.", "By Löwdin's projections in the DFT code, Au's d orbitals hold 9.66 electrons, and dxy + dx²−y² − (dxz + dyz)/2 − dz² is −0.05, with z along the axis of Vzz. These counts move charge from anions to cations, so they compare only between sites with like neighbours, and to about 0.03 electron. A positive imbalance makes Vzz more positive, but uneven p orbitals, which aren't counted, often outweigh it.", "The isomer shift is against a source in Pt, from the density at the nucleus by a straight line that is fitted to the measured shifts of 12 sites. It misses those by nearly a fifth of their range, so the shift isn't given as a value.", "The remaining notes are on the crystal's structure and ground state.", "The crystal lies 91 meV per atom above another structure of this formula, one from OQMD in space group Pnma."]}, "run_times": {"this_property": ["r²SCAN single point with electric field gradients (4 atoms, 12,800 k-points): 3.0 min on 4 vCPUs (Intel Xeon).", "r²SCAN single point with electric field gradients on a coarser k-mesh as a check (4 atoms, 5,488 k-points): 39 s on 4 vCPUs (Intel Xeon).", "r²SCAN single point (4 atoms, 2,700 k-points): 41 s on 4 vCPUs (Intel Xeon).", "Together these used 17 vCPU-minutes."]}}